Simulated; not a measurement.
{"formula": "RbTl2V3F12", "space_group": "R-3m", "property": "relaxed structure and formation energy", "method": {"name": "r²SCAN+U (U = 1 eV on V)", "program": "our DFT code", "known_error": "On oxides and halides with a U in our tests, it missed measured formation enthalpies by 0.03 eV per atom and volumes by 1% on average. Its competing phases and elements may have used any of our builds. Put on one zero, their energies agreed within 0.13 meV per atom in nine of ten, but about one magnetic run in fifty ended in another state."}, "notes": ["A learned potential took the relaxation's first steps, and DFT finished it. No distortion of lower symmetry was looked for, except any that an order of spins or orbitals brings, so the crystal may be unstable against one.", "The values with spin–orbit coupling rest on a further run, with no atom moved and the spins started along c. All the others leave it out. In our tests on six compounds, our DFT code and VASP differed by 0.01 eV per atom on average in the coupling's effect on the formation energy.", "The hull is built from a list of measured and predicted phases of these elements, in the same method. Most of those were relaxed by a learned potential and then loosely by DFT, which in a few left the potential's cell as it was.", "The energies of the metals with a U, and of O₂, F₂ and Cl₂, each have a shift that is fitted to measured formation enthalpies.", "In our tests on fluorides of Cr and Co, the method favoured the metal's higher valence by about 0.2 eV per metal atom, which bears on the energy above the hull.", "A label such as F1 counts that element's sites, in the structure's order.", "The formation energy is relative to bcc Rb, hcp Tl, V's fitted energy and F₂'s fitted energy.", "Our list of phases has no other structure of this formula, so none was compared.", "In our tests on five chlorides and bromides, the gap in r²SCAN with a U was up to 1.5 eV too narrow. We have tested no fluoride, whose gap may be several eV too narrow.", "r²SCAN+U can choose the wrong magnetic order, or give one to a crystal that really has none."], "caution": "Some of these results are doubtful; see the notes after them.", "values": {"formation_energy_eV_per_atom": -2.949, "energy_above_hull_meV_per_atom": 8, "band_gap_eV": 1.34, "gap_is_direct": true, "least_direct_gap_eV": 1.34, "density_g_per_cm3": 4.98, "volume_Å3_per_atom": 16.21, "magnetic_order": "ferromagnetic", "kind_of_order_is_decided_in_this_method": false, "net_moment_μB_per_formula_unit": 6.0, "formation_energy_with_spin_orbit_eV_per_atom": -2.927, "band_gap_with_spin_orbit_eV": 1.34, "dimensions_of_bonding": 3, "is_polar": false, "nearest_neighbours_Å": {"V–F": 1.89, "Tl–F": 2.57, "Rb–F": 2.8}, "neighbours": {"Rb": "12 F (6 at 2.80 and 6 at 3.11 Å)", "Tl": "3 F at 2.57 Å [distorted TlF₃ trigonal pyramid]", "V": "6 F (2 at 1.89 and 4 at 1.98 Å) [VF₆ octahedron]", "F1": "2 V at 1.98 Å (143° apart) and 1 Rb at 3.11 Å", "F2": "1 V at 1.89 Å, 1 Tl at 2.57 Å and 1 Rb at 2.80 Å"}, "shortest_distances_of_other_pairs_Å": {"Rb–V": 3.69, "V–V": 3.75}, "lowest_mixture_of_other_formulas": [{"formula": "TlVF4", "space_group": "C2/c", "share_of_atoms": 0.667, "formation_energy_eV_per_atom": -2.828, "structure_is_by_analogy": true}, {"formula": "RbVF4", "space_group": "Pbcm", "share_of_atoms": 0.333, "formation_energy_eV_per_atom": -3.214, "structure_is_by_analogy": true}], "energy_above_that_mixture_meV_per_atom": 8}, "structure": {"cell": {"a": 7.507, "c": 17.93}, "sites": [["Rb", "3a", 0, 0, 0], ["Tl", "6c", 0, 0, 0.3733], ["V", "9d", 0.5, 0, 0.5], ["F", "18h", 0.1243, 0.8757, 0.1483], ["F", "18h", 0.1371, 0.8629, 0.7303]], "relaxed_in": "r²SCAN+U (U = 1 eV on V)", "before_relaxation": {"source": "a calculated one from the Alexandria database", "space_group": "R-3m", "cell": {"a": 7.667, "c": 18.554}, "sites": [["Rb", "3a", 0, 0, 0], ["Tl", "6c", 0, 0, 0.3673], ["V", "9d", 0.5, 0, 0.5], ["F", "18h", 0.1245, 0.8755, 0.1504], ["F", "18h", 0.1405, 0.8595, 0.7313]]}}, "notes_on_the_results": {"notes": ["Through its 3 F, Tl shares corners with 3 V. Through its 6 F, V shares corners with 2 Tl and 4 V (V–F–V 143°). That count leaves out Rb.", "The magnetic order is undecided, since the lowest states are too close to rank with confidence.", "Occupations of the d shells' natural orbitals, out of 1 for each spin, with U = 1 eV on V: V, majority 0.99 × 2, 0.22, 0.17, 0.13 and minority 0.19, 0.15, 0.09, 0.08, 0.06.", "The electrons with a U may settle in several states, and this is the lowest that a search found in this cell.", "The band gap is direct, at the zone-boundary point k = (0, 0, 1.5). Both edges of the gap belong to the majority spin. The valence bands are as high at a point near k = (0, 0, 0.75), to within 0.01 eV. Here k is in the reciprocal axes of the conventional cell."]}, "run_times": {"relaxation_and_ground_state": ["The learned potential PET-OMat, first guess at the structure, which DFT may not use (18 atoms): 6 s on 4 vCPUs (AMD EPYC).", "Our DFT code, r²SCAN+U single point, 8 runs (spin-polarised): from 11 s to 28 s (both of those: 18 atoms, 3×3×3 k-mesh, light settings) on 4 vCPUs (Intel Xeon), summing to 2.3 min.", "Our DFT code, r²SCAN+U single point, 3 runs (36 atoms, 16 k-points, spin-polarised, light settings): 17 to 21 s each on 16 vCPUs (Intel Xeon), summing to 58 s.", "Our DFT code, r²SCAN+U search for the lowest filling of the orbitals, 2 runs (18 atoms, 2×2×2 k-mesh, spin-polarised, light settings): 12 s to 2.2 min each on 4 vCPUs (Intel Xeon).", "Our DFT code, r²SCAN+U relaxation, 5 runs (spin-polarised): from 12 s (18 atoms, 5×5×5 k-mesh, 2 steps) to 80 s (18 atoms, 196 k-points, 6 steps) on 16 vCPUs (Intel Xeon), summing to 2.6 min.", "Our DFT code, r²SCAN+U single point (18 atoms, 3×3×3 k-mesh, light settings): 11 s on 4 vCPUs (Intel Xeon).", "Our DFT code, r²SCAN+U single point with band energies, 2 runs (18 atoms, 196 k-points, spin-polarised): 23 s (bands at 33 k-points) and 26 s (bands at 17 k-points) on 16 vCPUs (Intel Xeon).", "Our DFT code, r²SCAN+U single point with band energies (18 atoms, 3×3×3 k-mesh, bands at 11 k-points, spin-polarised): 25 s on 4 vCPUs (Intel Xeon).", "Our DFT code, r²SCAN+U+SOC single point with band energies (18 atoms, 3×3×3 k-mesh, bands at 11 k-points): 29 s on 16 vCPUs (Intel Xeon).", "Together these used 99 vCPU-minutes."]}}